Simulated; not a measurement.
{"material": "amorphous Hf₄₇Zr₄₀Ti₁₃ oxide", "family": "amorphous high-κ oxides", "design": {"base": "Hf", "second": "Ti", "second_percent": 13, "third": "Zr", "third_percent": 40, "fourth": null, "fourth_percent": 0, "nitrogen": 0}, "nominal_atomic_percent": {"Hf": 15.67, "O": 66.67, "Ti": 4.33, "Zr": 13.33}, "method": "One cell of this glass, which learned potentials quenched from the melt and DFT then relaxed. One cell's values scatter about the glass's. Springs kept the hot anions from pairing. So fast a quench leaves more disorder than a real glass has, and the composition may really crystallise or unmix. VASP then calculated the cells in r²SCAN+rVV10 at one k-point, without spin. A learned potential proposes how the ions follow a strain or a field, and directions in which it slides are pinned. That can leave one cell's modulus a fifth too high. The moduli are Voigt's averages, an upper bound. Neighbours are counted within 1.32 times the cation's usual distance to its three nearest anions, and their means are over the cations. The mean bond length averages each kind of bond's median. The formation energy is from the elements' crystals and molecules, with no correction. The electrons' responses are plain r²SCAN's. The spectrum is of independent electrons on a finer mesh, with the empty bands raised by HSE06's shift. Tauc's line is fitted where α is 30,000 to 200,000 per cm, and no gap is given where it ends well below the cells' lowest transitions. The index is at 633 nm, from ε∞ in a finite field, with that spectrum's dispersion.", "check_against_measurements": {"summary": "Against measurements on dense films and bulk glasses of oxides and oxynitrides, this method's mean error, and its root-mean-square error in a change, were: density 1% low and 5% (45 cases); Young's modulus 18% low and 21% (29 cases); index 1% high and 3% (34 cases); dielectric constant κ 3% low and 37% (76 cases); Tauc gap 13% low and 23% (31 cases, and 1 with no value). Over amorphous materials of all sorts, they were 1% high and 2% for 50 bond lengths, and 1% high and 13% for 53 coordination numbers. No formation energy or thermal conductivity was compared.", "properties": {"density": {"bar": "met", "least_change_taken_as_resolved": "12%"}, "Young's modulus": {"bar": "missed, with an error in a change of 21% (23% among films), against a bar of 11% and 64% for predicting no change", "least_change_taken_as_resolved": "26%"}, "refractive index": {"bar": "missed, with an error in a change of 4.1% among films, against a bar of 3.5% and 19% for predicting no change", "least_change_taken_as_resolved": "7%"}, "dielectric constant κ": {"bar": "missed, with an error in a change of 37% (45% among films), against a bar of 15% and 90% for predicting no change", "least_change_taken_as_resolved": "57%"}, "Tauc gap": {"bar": "missed, with an error in a change of 23%, against a bar of 9% and 39% for predicting no change", "least_change_taken_as_resolved": "26%"}, "mean bond length": {"bar": "missed, with an error in a change of 2.7% among films, against a bar of 2% and 22% for predicting no change", "least_change_taken_as_resolved": "4%"}, "mean coordination number": {"bar": "missed, with an error in a change of 13% (15% among films), against a bar of 10% and 69% for predicting no change", "least_change_taken_as_resolved": "17%"}}}, "known_limit": "In the comparison with measurements, five of nine films with much La or Zr had a calculated κ of 1.6 to 1.8 times the measured one, though two of LaLuO₃ had a third too little. So a rise in κ that comes from adding either may not be real.", "atoms_in_the_cell": {"Hf": 16, "O": 68, "Ti": 4, "Zr": 14}, "density_g_per_cm3": 7.25, "youngs_modulus_gpa": 135.992, "mean_coordination": 6.559, "mean_bond_length_angstrom": 2.103, "formation_energy_ev_per_atom": -3.649, "bulk_modulus_gpa": 122.692, "shear_modulus_gpa": 51.698, "failures": [], "structure_from_the_learned_potential": {"cubic_cell_side_angstrom": 10.765, "positions_angstrom": {"Hf": [[1.804, 6.199, 3.944], [6.434, 1.579, 9.516], [2.043, 3.51, 8.753], [10.318, 9.841, 8.216], [9.417, 5.881, 2.398], [6.612, 10.06, 7.301], [2.073, 9.464, 6.28], [3.103, 5.577, 0.386], [5.779, 5.852, 2.679], [10.189, 6.832, 6.498], [1.351, 8.623, 0.307], [8.86, 8.812, 1.243], [4.509, 2.671, 1.637], [2.399, 1.26, 4.186], [5.446, 8.535, 10.665], [7.698, 8.534, 4.4]], "O": [[6.623, 2.393, 0.735], [8.616, 6.784, 5.293], [1.505, 6.705, 10.357], [3.901, 8.615, 6.301], [8.418, 9.047, 7.928], [3.419, 8.874, 10.324], [8.134, 2.989, 9.415], [2.027, 8.198, 4.581], [0.819, 2.871, 7.129], [5.838, 6.205, 9.766], [3.759, 3.49, 7.187], [4.635, 7.077, 1.353], [0.916, 10.508, 4.651], [3.225, 10.435, 3.433], [5.375, 0.452, 6.065], [5.634, 8.137, 3.834], [5.482, 1.363, 2.921], [1.01, 5.856, 5.851], [4.069, 2.21, 5.007], [7.637, 10.53, 5.409], [7.016, 5.639, 7.524], [0.473, 2.165, 4.119], [6.273, 3.341, 5.767], [2.684, 2.358, 2.466], [9.816, 6.943, 8.459], [7.496, 8.094, 10.738], [4.251, 1.427, 0.113], [5.023, 4.037, 3.225], [2.195, 3.735, 0.119], [5.166, 9.666, 1.605], [4.446, 5.885, 6.479], [2.087, 8.079, 2.091], [3.188, 5.223, 9.093], [9.027, 2.662, 5.839], [2.071, 5.299, 2.11], [1.7, 9.789, 8.296], [7.586, 9.669, 2.647], [7.456, 5.012, 1.855], [5.639, 3.453, 9.182], [7.613, 0.956, 7.999], [0.037, 9.616, 1.851], [2.273, 4.187, 4.614], [5.937, 8.591, 8.657], [1.631, 10.715, 0.204], [9.593, 4.827, 6.705], [4.9, 4.551, 0.841], [10.74, 7.148, 3.533], [0.087, 3.987, 9.13], [4.957, 0.552, 8.37], [10.343, 0.968, 9.282], [10.53, 4.621, 3.575], [8.031, 7.337, 2.696], [2.703, 1.67, 8.577], [6.562, 8.236, 6.149], [10.021, 0.541, 6.822], [2.621, 0.644, 6.219], [6.356, 10.55, 10.468], [10.244, 4.585, 1.038], [10.067, 7.151, 0.956], [0.211, 8.667, 6.613], [10.307, 9.227, 10.194], [8.728, 0.1, 0.743], [10.734, 1.93, 1.296], [6.326, 5.74, 4.645], [3.871, 6.402, 4.005], [8.089, 1.438, 3.537], [9.59, 9.371, 4.237], [8.374, 5.669, 10.028]], "Ti": [[0.544, 8.957, 3.536], [5.003, 7.429, 5.555], [10.498, 0.496, 0.333], [4.0, 1.575, 6.947]], "Zr": [[0.27, 3.804, 5.497], [7.639, 7.271, 8.822], [10.42, 5.691, 10.072], [5.014, 5.09, 8.249], [4.269, 4.292, 5.097], [6.428, 1.557, 4.731], [7.704, 4.815, 5.885], [3.21, 0.135, 9.756], [6.999, 4.364, 10.656], [9.518, 2.365, 7.989], [6.815, 0.419, 1.662], [9.602, 0.705, 4.824], [3.924, 8.711, 2.831], [0.915, 3.465, 2.107]]}}, "structure_relaxed_by_dft": {"cubic_cell_side_angstrom": 10.742, "positions_angstrom": {"Hf": [[1.799, 6.182, 3.927], [6.424, 1.582, 9.495], [2.056, 3.502, 8.744], [10.288, 9.822, 8.198], [9.394, 5.863, 2.402], [6.592, 10.048, 7.287], [2.059, 9.443, 6.268], [3.107, 5.576, 0.383], [5.773, 5.83, 2.676], [10.174, 6.816, 6.468], [1.339, 8.611, 0.308], [8.834, 8.791, 1.248], [4.49, 2.678, 1.618], [2.396, 1.253, 4.181], [5.438, 8.483, 10.624], [7.675, 8.526, 4.39]], "O": [[6.602, 2.379, 0.736], [8.597, 6.759, 5.263], [1.507, 6.693, 10.357], [3.891, 8.614, 6.306], [8.395, 9.042, 7.903], [3.408, 8.841, 10.311], [8.119, 2.989, 9.415], [2.017, 8.175, 4.575], [0.837, 2.872, 7.121], [5.811, 6.223, 9.754], [3.764, 3.488, 7.175], [4.601, 7.05, 1.358], [0.908, 10.489, 4.637], [3.222, 10.401, 3.438], [5.354, 0.437, 6.029], [5.63, 8.126, 3.84], [5.438, 1.349, 2.897], [1.019, 5.84, 5.841], [4.06, 2.206, 4.999], [7.614, 10.495, 5.391], [7.0, 5.629, 7.512], [0.477, 2.159, 4.102], [6.259, 3.332, 5.78], [2.681, 2.345, 2.467], [9.806, 6.953, 8.434], [7.485, 8.093, 10.71], [4.256, 1.4, 0.117], [5.029, 4.004, 3.227], [2.251, 3.704, 0.129], [5.169, 9.614, 1.599], [4.426, 5.883, 6.472], [2.061, 8.078, 2.102], [3.176, 5.226, 9.074], [9.032, 2.68, 5.817], [2.075, 5.29, 2.102], [1.693, 9.755, 8.276], [7.563, 9.652, 2.649], [7.458, 4.98, 1.867], [5.624, 3.45, 9.18], [7.601, 0.975, 7.962], [0.028, 9.62, 1.834], [2.268, 4.174, 4.586], [5.916, 8.569, 8.623], [1.619, 10.696, 0.18], [9.579, 4.825, 6.723], [4.921, 4.561, 0.855], [10.718, 7.136, 3.527], [0.107, 3.986, 9.132], [4.958, 0.555, 8.334], [10.309, 0.959, 9.266], [10.519, 4.625, 3.579], [7.988, 7.313, 2.688], [2.712, 1.662, 8.556], [6.553, 8.208, 6.147], [10.007, 0.544, 6.801], [2.62, 0.631, 6.202], [6.322, 10.513, 10.411], [10.229, 4.581, 1.04], [10.051, 7.144, 0.969], [0.193, 8.659, 6.579], [10.276, 9.202, 10.173], [8.685, 0.097, 0.727], [10.714, 1.936, 1.277], [6.299, 5.713, 4.639], [3.869, 6.392, 3.996], [8.062, 1.442, 3.535], [9.569, 9.351, 4.201], [8.357, 5.675, 10.017]], "Ti": [[0.553, 8.944, 3.523], [4.989, 7.424, 5.559], [10.462, 0.488, 0.342], [3.996, 1.571, 6.926]], "Zr": [[0.271, 3.795, 5.493], [7.624, 7.259, 8.786], [10.397, 5.696, 10.05], [5.006, 5.084, 8.236], [4.261, 4.291, 5.086], [6.385, 1.564, 4.697], [7.701, 4.796, 5.869], [3.211, 0.121, 9.73], [7.0, 4.342, 10.657], [9.494, 2.352, 7.978], [6.763, 0.393, 1.641], [9.572, 0.698, 4.81], [3.917, 8.678, 2.824], [0.918, 3.454, 2.12]]}}, "run_times": ["melt and quench on the learned potential PET-MAD-S 1.6 (with VASP's single points, to correct its pressure), 6 runs (99 to 102 atoms): 4,411 to 9,282 s each on 4 vCPUs (AMD EPYC, Intel Xeon).", "r²SCAN+rVV10 relaxation in VASP, 6 runs (99 to 102 atoms): 342 to 753 s each on 16 vCPUs (AMD EPYC).", "r²SCAN response to a field in VASP, 4 runs (99 to 102 atoms): 1,012 to 1,891 s each on 16 vCPUs (AMD EPYC, Intel Xeon).", "r²SCAN+rVV10 force constants in VASP, 4 runs (99 to 102 atoms): 880 to 944 s each on 16 vCPUs (AMD EPYC).", "r²SCAN+rVV10 elastic constants in VASP, 6 runs (99 to 102 atoms): 986 to 2,617 s each on 16 vCPUs (AMD EPYC).", "HSE06 levels in VASP, 4 runs (99 to 102 atoms): 157 to 264 s each on 16 vCPUs (AMD EPYC, Intel Xeon).", "r²SCAN optical spectrum in VASP, 4 runs (99 to 102 atoms): 582 to 1,107 s each on 16 vCPUs (AMD EPYC, Intel Xeon)."]}